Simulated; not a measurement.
{"formula": "MgV4O8", "space_group": "Pm", "property": "band gap", "method": {"name": "HSE06, without phonons or spin–orbit coupling", "program": "dft", "known_error": "In our tests on seven magnetic oxides of Ti or V, HSE06's gap was 0.9 to 2.2 eV wider than the measured one."}, "notes": ["The least direct gap is taken within one spin.", "HSE06's band edges were sought on its k-mesh, at points where the ground state's bands lie at or near their edges, and where its own levels pointed to a narrower gap. So a place that symmetry doesn't fix is usually taken from those bands, and is only rough.", "HSE06 can hold up moments and open a false gap in a compound that is really a metal, as many with one d electron or a mixed valence are.", "Coordinates of k are in the reciprocal axes of the conventional cell.", "The remaining notes are on the crystal's structure and ground state.", "r²SCAN+U can choose the wrong magnetic order, or give one to a crystal that really has none."], "caution": "The crystal's structure or ground state is in some doubt; see the notes after the results.", "structure": {"cell": {"a": 5.036, "b": 2.991, "c": 9.133, "beta": 90.82}, "sites": [["Mg", "1a", 0, 0, 0], ["V", "1a", 0.0051, 0, 0.3046], ["V", "1a", 0.3922, 0, 0.7728], ["V", "1b", 0.4929, 0.5, 0.0739], ["V", "1b", 0.8891, 0.5, 0.5658], ["O", "1a", 0.0857, 0, 0.6673], ["O", "1a", 0.2992, 0, 0.1643], ["O", "1a", 0.6301, 0, 0.9421], ["O", "1a", 0.7481, 0, 0.4403], ["O", "1b", 0.1503, 0.5, 0.4063], ["O", "1b", 0.2148, 0.5, 0.9089], ["O", "1b", 0.5697, 0.5, 0.6883], ["O", "1b", 0.8541, 0.5, 0.1653]], "relaxed_in": "r²SCAN+U (U = 1 eV on V)", "starting_structure": "a calculated one from the Materials Project"}, "values": {"band_gap_eV": 1.43, "gap_type": "indirect", "valence_top_at": "near k = (0, 0.38, 0.5)", "conduction_bottom_at": "zone-boundary point k = (0.5, 0, 0)", "least_direct_gap_eV": 1.72, "least_direct_gap_at": "near k = (0.17, 0.28, −0.33)", "sizes_of_the_largest_moments_within_atomic_spheres_μB": {"V": 1.51}}, "ground_state": {"method": "r²SCAN+U", "program": "dft", "energy_above_hull_meV_per_atom": 82, "band_gap_eV": 0.24, "magnetic_order": "ferromagnetic"}, "notes_on_the_results": {"notes": ["Both edges belong to the majority spin.", "The remaining notes are on the crystal's structure and ground state.", "The crystal's relaxation began in space group P1 with 13 atoms in the primitive cell, and ended within 0.03 Å of the higher symmetry of space group Pm.", "Another structure of this formula, one from the Materials Project in space group C2/m, lies 15 meV per atom below the crystal."]}, "run_times": {"this_property": ["HSE06 single point with band energies, 2 runs (13 atoms, 48 k-points, spin-polarised): 72 s (bands at 5 k-points) and 82 s (bands at 16 k-points) on 16 vCPUs (AMD EPYC)."]}}